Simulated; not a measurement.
{"step": "CCH2CHCC* + O* → CCHCHCC* + OH*", "face": "Ir(100)", "about": "Part of a network of reactions for the thermal atomic layer deposition of Ir on itself. The slab was cut from the crystal at rev-vdW-DF2's lattice (a = 3.859 Å), and is 7.7 Å thick, with its lowest 60% of atoms held. In rev-vdW-DF2 its surface energy is 22% above that of the lowest face that was tried, (111). In rev-vdW-DF2's tests of this slab with Cl, CO and an adatom, a finer k-mesh than the energies' moved an energy of adsorption by up to 0.009 eV (0.5%), a wider cell (where the site was the same) by 0.02 eV (0.9%), and more held layers by 0.06 eV (3.3%), where the percentages are of those energies' mean size. This face is as it was cut. A real clean Ir(100) takes on a denser, nearly hexagonal top layer, which many adsorbates undo, and which wasn't calculated.", "method": "Plane-wave PAW DFT in our DFT code. rev-vdW-DF2 made the structures and vibrations, from starts that learned potentials proposed, and r²SCAN+rVV10, optB88-vdW and RPBE are single points on those structures. optB88-vdW is close kin to rev-vdW-DF2, so their agreement shows little, and RPBE has no dispersion, so it binds large fragments too weakly. A star marks what is adsorbed. Each fragment is alone in its cell on a clean face, where a film that grows is crowded and rough. Energies are electronic, with no zero-point energy unless they say so. The slab is Ir80, with its lowest 48 atoms held, in a cell of 1.19 nm² by 25 Å, with a dipole correction. Its k-mesh is 2×2 shifted for structures and 3×3 shifted for energies, which are extrapolated from a Gaussian smearing of 0.2 eV. Each energy had a search for lower electronic states. rev-vdW-DF2's also tested for a magnet, and the other methods have spin only where it found one. Wavenumbers are with the slab held still, so by the reduced mass the stretch of a bond to one of its atoms is too low, by up to about half where that atom is much the lighter. Reactants and products are each at their lowest found, and apart, from runs that aren't among those timed here. Atoms count as bonded within 1.22 times the sum of their covalent radii plus 0.1 Å, and hollows of different stacking aren't told apart.", "search": "The learned potential PET-MAD began 18 scans and 40 guesses with the bonds half made, and refined the lowest, which it also tried at 24 other places. Another learned potential climbed from 32 copies of the lowest tops. DFT tried 3 of the lowest paths, and a lower one may exist. Moves between sites and conformers are taken to be faster than the step. One calculator jumped between all these structures, which is the likely cause of any warning on its trajectory's energy.", "known_errors": ["Against 15 barriers of small molecules on Ru, Rh, Ir and NiAl, derived from measurements (three are those of functionals that match molecular beams, one of them RPBE), the mean absolute error was 0.41 eV (46% of the mean size) in rev-vdW-DF2, 0.50 (55%) in r²SCAN+rVV10, 0.35 (39%) in optB88-vdW and 0.16 (18%) in RPBE. On average rev-vdW-DF2 put the 7 from the gas 0.56 eV (77%) too low, the 5 splittings on the surface 0.29 eV (31%) too low and the 3 recombinations 0.28 eV (22%) too high. In rev-vdW-DF2, 29 differences between them of over 0.2 eV (0.87 on average) were 58% off, and 86% had the right sign. So rev-vdW-DF2 missed our pass mark (0.2 eV and 25%, with differences under 50% off and 85% right in sign). RPBE met it. Trends between faces are barely tested. No measured case had a halogen, a precursor or a large ligand, or was on Mo or a silicide.", "A random 162 steps were searched again on PET-MAD alone, about three times as hard and from another seed. In rev-vdW-DF2 its top was over 0.1 eV lower (about 14% of a typical barrier) in 24, and that much higher in 11. Only 10 of the lower ones were converged saddles that lead to the products, and those were at most 0.5 eV lower.", "As a test of the program alone, VASP made r²SCAN+rVV10 single points on the same structures for 1099 steps of smaller fragments without spin. Its barriers differed from our DFT code's by a mean 0.004 eV (0.6% of their mean size), and by at most 0.03."], "outcome": "The top is a saddle that was converged on DFT's forces, with a negative curvature along its mode. DFT relaxations from its two sides gave the structures before and after it. Those could stop at 0.05 eV/Å, so either may be a shelf and no true minimum.", "top_above_the_reactants_eV": {"rev-vdW-DF2": 1.28, "r²SCAN+rVV10": 1.38, "optB88-vdW": 1.26, "RPBE": 1.29, "range": "0.12 eV, 9% of their mean size (0.12 eV without RPBE)"}, "reaction_energy_eV": {"rev-vdW-DF2": -0.16, "r²SCAN+rVV10": -0.27, "optB88-vdW": -0.1, "RPBE": -0.08, "range": "0.19 eV, 125% of their mean size (0.17 eV without RPBE)", "signs": "agree"}, "rates": {"about": "By transition-state theory, at kT/h over the highest in free energy of the top and the two sides, with no tunnelling, diffusion or count of equivalent paths. Where two fragments meet, a constant is per site, and is to be multiplied by both coverages. The adsorbate's atoms vibrate harmonically on a rigid slab, with imaginary modes and those under 50 cm⁻¹ raised to that, which understates the entropy of what is loosely bound.", "°C": [200, 300, 400], "forward": {"rev-vdW-DF2_zero_point_change_to_the_top_eV": -0.12, "rev-vdW-DF2_prefactor_over_the_top_at_300_°C_per_s": "8.4e+12", "log10_rate_constant_per_s": {"rev-vdW-DF2": [0.6, 2.8, 4.4], "r²SCAN+rVV10": [-0.5, 1.9, 3.6], "optB88-vdW": [0.8, 3.0, 4.5], "RPBE": [0.4, 2.7, 4.2], "range": [1.3, 1.1, 0.9], "range_without_RPBE": [1.3, 1.1, 0.9]}}, "backward": {"rev-vdW-DF2_zero_point_change_to_the_top_eV": -0.11, "rev-vdW-DF2_prefactor_over_the_top_at_300_°C_per_s": "6.0e+12", "log10_rate_constant_per_s": {"rev-vdW-DF2": [-1.4, 1.1, 2.9], "r²SCAN+rVV10": [-3.7, -0.8, 1.2], "optB88-vdW": [-0.6, 1.8, 3.4], "RPBE": [-0.7, 1.7, 3.3], "range": [3.1, 2.6, 2.2], "range_without_RPBE": [3.1, 2.6, 2.2]}}}, "in_rev-vdW-DF2": {"apart": {"CCH2CHCC*": "C to 2 Ir (×3); C to 1 Ir", "O*": "O to 2 Ir", "CCHCHCC*": "C to 2 Ir (×3); C to 1 Ir (×2)", "OH*": "O to 2 Ir"}, "along_the_path": {"before": {"eV_against_the_top_on_the_structures_mesh": -0.4, "parting_C5–H7_Å": 1.1, "forming_H7–O9_Å": 2.86, "bonded": "C to 2 Ir (×2); C to 1 Ir; O to 2 Ir"}, "top": {"eV_against_the_top_on_the_structures_mesh": 0.0, "parting_C5–H7_Å": 1.24, "forming_H7–O9_Å": 1.44, "bonded": "C to 2 Ir (×2); C to 1 Ir; O to 2 Ir"}, "after": {"eV_against_the_top_on_the_structures_mesh": -0.81, "parting_C5–H7_Å": 2.13, "forming_H7–O9_Å": 0.99, "bonded": "C to 2 Ir (×3); O to 2 Ir"}}, "at_the_top": {"bonds_to_the_slab_Å": {"C1–Ir(s)": [1.95, 1.97], "C2–Ir(s)": [2.1], "C8–Ir(s)": [1.91, 1.98], "O9–Ir(s)": [1.95, 2.0]}, "own_bonds_Å": {"C1–C2": 1.4, "C2–C3": 1.37, "C3–H4": 1.09, "C3–C5": 1.46, "C5–H6": 1.1, "C5–H7": 1.24, "C5–C8": 1.46}, "bader_charge_e": -1.19, "bader_charges_e": {"C1": -0.28, "C2": -0.21, "C3": 0.04, "H4": 0.07, "C5": -0.09, "H6": 0.07, "H7": 0.31, "C8": -0.29, "O9": -0.82}, "work_function_eV": {"clean": 5.81, "with_it": 5.1}, "d_band_centre_of_the_bonded_atoms_when_clean_eV": -2.02, "largest_move_of_a_slab_atom_Å": 0.22, "wavenumbers_cm-1": "818i 132 228 244 342 369 395 404 415 478 507 515 640 646 774 798 951 1018 1054 1108 1138 1277 1286 1484 1588 3045 3087", "structure_Å": "C1 0.00 0.00 1.30; C2 -0.31 -1.26 1.82; C3 -0.29 -1.97 3.00; H4 0.10 -1.57 3.94; C5 -0.59 -3.38 2.80; H6 -0.81 -4.05 3.64; H7 0.54 -3.69 2.38; C8 -1.22 -3.62 1.51; O9 1.65 -3.63 1.46; Ir(s) -1.38 0.65 0.06; Ir(s) 1.42 0.62 0.12; Ir(s) -1.36 -2.12 0.22; Ir(s) -1.36 -4.90 0.11; Ir(s) 1.51 -2.12 0.15; Ir(s) 1.44 -4.98 0.06"}}, "run_times": ["a search for a fragment's poses with the learned potential PET-MAD (88 atoms): 712 s on 16 vCPUs (AMD EPYC).", "a search for a step's saddles with the learned potential PET-MAD (89 atoms): 2,382 s on 16 vCPUs (Intel Xeon).", "rev-vdW-DF2 search for a saddle and its ends in our DFT code, with the learned potential PET-MAD choosing the steps, 2 runs (89 atoms): 968 to 2,421 s each on 16 vCPUs (Intel Xeon).", "rev-vdW-DF2 relaxation of a slab in our DFT code (80 atoms): 58 s on 16 vCPUs (Intel Xeon).", "rev-vdW-DF2 single point on a slab in our DFT code, with a search for lower electronic states, 3 runs (80 to 89 atoms): 29 to 1,475 s each on 16 vCPUs (AMD EPYC, Intel Xeon).", "r²SCAN+rVV10 single point on a slab in our DFT code, with a search for lower electronic states, 2 runs (80 to 89 atoms): 193 to 822 s each on 16 vCPUs (AMD EPYC, Intel Xeon).", "optB88-vdW single point on a slab in our DFT code, with a search for lower electronic states, 2 runs (80 to 89 atoms): 49 to 137 s each on 16 vCPUs (AMD EPYC, Intel Xeon).", "RPBE single point on a slab in our DFT code, with a search for lower electronic states, 2 runs (80 to 89 atoms): 56 s each on 16 vCPUs (AMD EPYC).", "searches for saddles and their ends with a learned potential, and not DFT (89 atoms): 17 s on one shared H100.", "rev-vdW-DF2 force constants of an adsorbate by finite differences in our DFT code, 2 runs (89 atoms): 726 to 927 s each on 16 vCPUs (AMD EPYC, Intel Xeon)."]}